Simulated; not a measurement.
{"formula": "CaAg2F5", "space_group": "Pbcn", "property": "Bader charges", "method": {"name": "r²SCAN, with Bader's analysis of the density", "program": "our DFT code", "known_error": "In our tests on over 100 crystals, our DFT code's and VASP's mean charges of an element differed by 0.01 e in the median, and by about 0.3 e at most, in perchlorates, where our DFT code's match a calculation with all the electrons."}, "notes": ["Sites are numbered by element in the order of the structure's list, and are given only where an element's atoms differ by 0.05 e or more.", "A Bader charge is not an oxidation state: in a salt it's usually smaller, and in an alloy it also counts how the atoms share the space.", "Our own script averages the atoms' charges, and gives any maximum of the density on a bond between two like atoms of a non-metal or metalloid to those atoms.", "Electrons between the atoms, as in an electride, count as an atom's unless the density has a maximum there.", "The remaining notes are on the crystal's structure and ground state.", "Without a U, r²SCAN can turn an insulating oxide or halide with moments into a metal.", "r²SCAN can give a metal moments that are too large, or that the real one lacks, and can choose the wrong order."], "values": {"mean_charges_e": {"Ag": 1.03, "Ca": 1.66, "F": -0.74}, "charges_of_unlike_sites_e": {"F1": -0.67, "F2": -0.8, "F3": -0.72}, "mean_basin_volumes_Å3": {"Ag": 18.0, "Ca": 11.5, "F": 14.9}}, "structure": {"cell": {"a": 8.19, "b": 11.057, "c": 5.487}, "sites": [["Ag", "8d", 0.1637, 0.1152, 0.0886], ["Ca", "4c", 0, 0.403, 0.25], ["F", "4c", 0, -0.0219, 0.25], ["F", "8d", 0.157, 0.4604, 0.9346], ["F", "8d", 0.1733, 0.263, 0.3848]], "relaxed_in": "r²SCAN", "starting_structure": "a calculated one from the Alexandria database"}, "ground_state": {"method": "r²SCAN", "program": "our DFT code", "energy_above_hull_meV_per_atom": 125, "magnetic_order": "ferromagnetic"}, "run_times": {"this_property": ["Our DFT code, r²SCAN single point with Bader charges (32 atoms, 200 k-points, spin-polarised): 64 s on 16 vCPUs (AMD EPYC)."]}}